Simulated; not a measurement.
{"formula": "AgCd2AlSe4", "space_group": "I-42m", "property": "quasiparticle band gap", "method": {"name": "G₀W₀ from r²SCAN with the DFT code's correction for the incomplete basis, without phonons or spin–orbit coupling, but for the values that name the coupling", "program": "The DFT code, with the basis correction from", "known_error": "In our tests on 29 compounds of Ag, G₀W₀ from r²SCAN with the basis correction and the self-energy's diagonal alone missed 16 measured band gaps by 0.2 eV on average (by 7% in the median) and by 0.4 at worst, and was too wide in 4 and too narrow in 12. It lay from 0.27 eV below to 0.70 eV above the 13 measured optical gaps, which excitons can lower, and differed from them by 9% in the median. Spin–orbit coupling was included in those tests."}, "notes": ["For the gap with spin–orbit coupling, each band edge is moved as the coupling moves it in r²SCAN."], "structure": {"cell": {"a": 6.048, "c": 11.497}, "sites": [["Ag", "2a", 0, 0, 0], ["Cd", "4d", 0, 0.5, 0.25], ["Al", "2b", 0, 0, 0.5], ["Se", "8i", 0.2317, 0.2317, 0.3836]], "relaxed_in": "r²SCAN+rVV10", "starting_structure": "a calculated one, made by putting other elements into a structure from the Materials Project or the Crystallography Open Database and relaxing it with the learned potential PET-OMat"}, "values": {"band_gap_eV": 2.2, "gap_type": "direct", "valence_top_at": "Γ", "conduction_bottom_at": "Γ", "least_direct_gap_eV": 2.2, "numerical_error_eV": 0.25, "quasiparticle_weight_at_valence_top": 0.77, "quasiparticle_weight_at_conduction_bottom": 0.81, "gap_between_the_same_states_in_r²SCAN_eV": 1.34, "gap_between_the_same_states_with_bare_exchange_eV": 7.6, "band_gap_with_spin_orbit_eV": 2.16, "least_direct_gap_with_spin_orbit_eV": 2.16}, "ground_state": {"method": "r²SCAN+rVV10", "program": "dft", "energy_above_hull_meV_per_atom": 0, "band_gap_eV": 1.29, "magnetic_order": "none"}, "notes_on_the_results": {"notes": ["G₀W₀ starts from r²SCAN without rVV10, whose gap on this structure is 1.34 eV.", "On 64 k-points, with the screening and the empty bands cut off at 100 eV, G₀W₀'s gap is an unconverged 1.93 eV between the final edge states. Extrapolating the mesh, from 32 and 64 points, changes that by +0.02 eV. The DFT code's own correction for the incomplete basis, taken from two further runs on that finer mesh, one without it and one with it and with the program's own choice of bands and screening cutoff, changes it by +0.25 eV. The numerical error is about ±0.25 eV, mostly from the basis. The basis's share of that error isn't measured for this crystal, but is taken as 40% of the correction, and at least 0.25 eV.", "The compact d levels of Ag converge very slowly with the basis in GW, so where they form a band edge, the gap rests on the DFT code's correction for that basis, and may be off by a few tenths of an eV.", "As is usual, this G₀W₀ takes only the self-energy's diagonal, and linearises the quasiparticle equation. The weights Z are from the runs without the basis correction.", "The DFT code gives the quasiparticle levels and their correction for the basis, and our own scripts extrapolate them in k-points and interpolate them onto a denser mesh of k-points."]}, "run_times": {"this_property": ["G₀W₀@r²SCAN quasiparticle energies with their ground state (8 atoms, 32 k-points, 541 bands, 100 eV screening cutoff): 34 s on 4 vCPUs (AMD EPYC).", "G₀W₀@r²SCAN quasiparticle energies with their ground state (8 atoms, 4×4×4 k-mesh, 541 bands, 100 eV screening cutoff): 26 s on 16 vCPUs (AMD EPYC).", "r²SCAN+rVV10 single point with band energies, 2 runs (8 atoms, 75 k-points): 8 s (bands at 10 k-points) and 9 s (bands at 1 k-point) on 4 vCPUs.", "G₀W₀@r²SCAN quasiparticle energies without the basis correction, with their ground state (8 atoms, 4×4×4 k-mesh, 541 bands, 100 eV screening cutoff): 3.5 min on 4 vCPUs (Intel Xeon).", "G₀W₀@r²SCAN quasiparticle energies with the basis correction, with their ground state (8 atoms, 4×4×4 k-mesh, 342 bands, 100 eV screening cutoff): 3.8 min on 4 vCPUs (Intel Xeon).", "r²SCAN single point, 2 runs (8 atoms): 8 s (75 k-points) and 16 s (200 k-points) on 4 vCPUs (AMD EPYC).", "r²SCAN single point with band energies, 2 runs (8 atoms, 75 k-points): 9 s (bands at 3 k-points) and 17 s (bands at 49 k-points) on 4 vCPUs (AMD EPYC).", "r²SCAN+SOC single point with band energies (8 atoms, 75 k-points, with a search for the band edges over many further k-points): 13 s on 16 vCPUs (AMD EPYC).", "r²SCAN single point with band energies (8 atoms, 75 k-points, bands at 1 k-point): 11 s on 4 vCPUs (Intel Xeon).", "Together these used 47 vCPU-minutes."]}}